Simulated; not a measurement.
{"subject": "Segregation of Si in place of Rh to the Σ3 (111)[1-10] symmetric tilt boundary of RhAl (CsCl type)", "series": ["Guests in place of Rh at the Σ3 (111)[1-10] symmetric tilt boundary of RhAl (CsCl type), in which the guest changes", "Si in place of Rh at the grain boundaries of RhAl (CsCl type), in which the boundary changes"], "method": "Plane-wave PAW r²SCAN, at a cutoff of 450 eV, with no spin–orbit coupling, zero-point energy or entropy. The periodic cell has 112 sites and one guest for every 0.61 nm² of the boundary, 8.4 Å from its images. Its size is fixed, and its second boundary, whose atoms are held, is 12.4 Å away. The learned potential PET-MAD proposed forms at the boundary from 24 starts. r²SCAN relaxed 2 of those forms, mostly the likeliest to be lowest. The perfect crystal, in a cell of 128 sites, was searched likewise. Throughout, the perfect crystal included, the guest replaces one Rh atom. It may prefer another sort of site, which isn't compared here. A guest beside a vacancy wasn't tried, and a large one may lie lower there. Relaxations ran to 0.015 eV/Å, looser than the program's default, on 6 k-points with a Gaussian smearing of 0.25 eV. Each energy is a single point on 39 k-points, at a smearing of 0.15 eV, with a search for lower electronic states, extrapolated to no smearing. In those the program solves a few k-points and interpolates to the rest, which isn't its default, and the search's trials take a coarser mesh. The other cells' meshes are about as dense. The other methods are such single points on r²SCAN's lowest structures, scaled to their own volume of RhAl: PBEsol (360 eV, lengths × 0.9977) and RPBE (360 eV, lengths × 1.0142). Neighbours are an element's atoms up to 1.25 times as far as its nearest. A Bader charge is left out where the program warned that the basins are ill-defined. A segregation energy is a form's energy less that of the guest's lowest form in the perfect crystal, so a negative one means that the boundary binds it. Whether the guest would dissolve or precipitate isn't tested.", "known_errors": "In our tests on 6 cases in conducting compounds, twice the area moved the lowest segregation energy by 0.03 eV on average (3% of the mean size, and at most 0.05 eV), and the change in the work of separation by 0.02 eV on average (2% of the mean size, and at most 0.03 eV). Harder searches on other potentials found a form over 0.05 eV lower, in the bulk or at the boundary, in 1 of 20 random cases, and on the faces in 1 of 20. The wider cells were of NiAl, RuAl and TiN, the searches were in those, ZrN and TaN, and neither had a silicide or an antisite.", "lab_check": "Too few measurements could be compared to pass or fail our segregation energies in conducting compounds. Against the only one, a loosely measured free energy in NiAl, r²SCAN bound the guest too strongly, by 438% of the measured size.", "clean_boundary": {"method": "r²SCAN", "crystal": "CsCl type", "sigma": 3, "disorientation_deg": 60.0, "energy_J_m2": 1.667, "excess_volume_A": 0.4, "work_of_separation_J_m2": 3.26, "roomiest_hole_radius_A": 2.08, "roomiest_hole_radius_in_the_bulk_A": 1.67, "repeat_in_coincidence_cells": 1, "found_by": "A search of 989 trials on interatomic potentials, ranked by the learned PET-MAD, varied the grains' slide, the boundary's number of atoms and its repeat, at the crystal's composition. r²SCAN relaxed the lowest candidates, and this is the lowest of those that ended soundly, or the simplest that ties with it."}, "in_the_perfect_crystal": [{"form": "in place of Rh", "r²SCAN": {"site_without_the_guest": {"neighbours": "8 Al at a mean 2.58 Å and 6 Rh at a mean 2.98 Å", "Voronoi_volume_A3": 13.2}, "guest_to_neighbours_A": {"Al": [2.61, 2.61, 2.61, 2.61, 2.61, 2.61, 2.61, 2.62], "Rh": [2.95, 2.95, 2.96, 2.97, 2.97, 2.98]}, "guest_Voronoi_volume_A3": 13.5, "largest_move_of_the_host_A": 0.04, "guest_Bader_charge_e": -1.26}}], "at_the_boundary": [{"form": "off its site, 0.4 Å from the plane, with one Rh site (the tightest) left empty 1.6 Å away", "such_places_per_nm2": 13.02, "r²SCAN": {"site_without_the_guest": {"neighbours": "7 Al at a mean 2.54 Å and 6 Rh at a mean 3.05 Å", "Voronoi_volume_A3": 14.4}, "guest_off_that_site_A": 1.58, "guest_to_neighbours_A": {"Rh": [2.35, 2.42, 2.42, 2.43], "Al": [2.64, 2.64, 2.64, 2.93, 2.93, 2.93]}, "guest_Voronoi_volume_A3": 14.1, "largest_move_of_the_host_A": 0.08, "segregation_energy_eV": -2.27}}, {"form": "in place of Rh, on the plane (the roomiest site)", "such_places_per_nm2": 6.51, "r²SCAN": {"site_without_the_guest": {"neighbours": "8 Al at a mean 2.72 Å and 6 Rh at a mean 3.11 Å", "Voronoi_volume_A3": 16.2}, "guest_off_that_site_A": 1.41, "guest_to_neighbours_A": {"Rh": [2.32, 2.32], "Al": [2.52, 2.52, 2.53, 2.53, 3.06, 3.07]}, "guest_Voronoi_volume_A3": 16.1, "largest_move_of_the_host_A": 0.14, "segregation_energy_eV": -0.91}}], "lowest_form": {"segregation_energy_eV": {"r²SCAN": -2.27, "PBEsol": -2.19, "RPBE": -2.01}, "agreement": "The methods agree on the sign. In r²SCAN, PBEsol and RPBE the boundary binds the guest. They span 0.26 eV, or 11% of the largest."}, "cohesion": {"method": "The cell is parted at a weak cut, though not the weakest, by 13 Å of vacuum, with a dipole correction, and relaxed. The change in the work of separation is the guest's energy on the faces less that in its lowest form at the boundary (Rice and Wang's measure), so a positive one strengthens it and a negative one embrittles it. This is ideal brittle parting, with no plasticity, and it matters only as far as the guest gathers there. r²SCAN relaxed 4 of the potential's forms on the faces.", "lab_check": "Too few measurements could be compared to pass or fail our changes to cohesion in conducting compounds. r²SCAN had the right sign for 0 of 2 guests that mechanical tests find to strengthen NiAl's boundaries, or for 2 of 2 with the guest left where the cut finds it. No other compound was checked.", "doubts": ["Some of these results are doubtful; see the notes after them."], "with_the_guest_in_its_lowest_form_on_or_just_under_either_face": {"form": "0.7 Å beyond the outermost plane of a face that ends in Rh, with one Rh site left empty 2.9 Å away", "r²SCAN": {"site_without_the_guest": {"neighbours": "4 Al at a mean 2.48 Å and 3 Rh at a mean 2.91 Å"}, "guest_off_that_site_A": 2.93, "guest_to_neighbours_A": {"Rh": [2.28, 2.28, 2.39], "Al": [2.59, 3.03, 3.03]}, "largest_move_of_the_host_A": 0.15, "guest_Bader_charge_e": 0.65, "change_in_work_function_eV": 0.11, "segregation_energy_eV": -4.43}, "change_in_work_of_separation_eV_per_guest": {"r²SCAN": -2.16, "PBEsol": -2.11, "RPBE": -1.79}, "at_this_coverage": {"r²SCAN": {"J_m2": -0.56, "percent_of_the_clean_work": -17.3}}, "agreement": "The methods agree on the sign. In r²SCAN, PBEsol and RPBE it lowers the work of this parting, which may not be the easiest. They span 0.37 eV, or 17% of the largest."}, "with_the_guest_left_where_that_cut_finds_it": {"form": "0.7 Å beyond the outermost plane of a face that ends in Rh, with one Rh site left empty on the other face", "r²SCAN": {"site_without_the_guest": {"neighbours": "7 Al at a mean 2.54 Å and 3 Rh at a mean 2.97 Å"}, "guest_to_neighbours_A": {"Rh": [2.36, 2.36, 2.36, 2.36], "Al": [2.82, 2.82, 2.82]}, "largest_move_of_the_host_A": 0.54, "guest_Bader_charge_e": 0.74, "change_in_work_function_eV": -0.03, "segregation_energy_eV": -3.81}, "change_in_work_of_separation_eV_per_guest": {"r²SCAN": -1.55, "PBEsol": -1.35, "RPBE": -1.21}, "at_this_coverage": {"r²SCAN": {"J_m2": -0.4, "percent_of_the_clean_work": -12.4}}, "agreement": "The methods agree on the sign. In r²SCAN, PBEsol and RPBE it lowers the work of this parting, which isn't the easiest. They span 0.34 eV, or 22% of the largest."}, "notes_on_the_results": {"doubts": ["So its faces are metastable, and the value of a guest that disturbs them is unsure by up to about 0.3 eV."]}}, "structure": {"about": "The lowest form at the boundary, relaxed in r²SCAN, in Å, from the guest outwards. The boundary is normal to z.", "cell": [[8.425, 0.0, 0.0], [4.212, 7.296, 0.0], [0.0, 0.0, 24.867]], "atoms": "Si 0.00 0.00 0.00; Rh 0.00 0.00 2.35; Rh -2.07 1.20 0.36; Rh 2.08 1.20 0.37; Rh 0.00 -2.40 0.36; Al -2.14 -1.24 -0.93; Al 2.14 -1.23 -0.93; Al 0.00 2.47 -0.93; Al -2.14 -1.24 1.57; Al 2.14 -1.24 1.57; Al 0.00 2.48 1.57; Al -2.04 1.18 -2.38; Al 0.00 -2.36 -2.38; Al 2.05 1.18 -2.38; Al 0.00 -2.44 3.11; Al -2.11 1.22 3.11; Al 2.12 1.22 3.11; Al 0.00 0.00 -4.05; Rh -2.12 -1.22 -3.36; Rh 2.12 -1.22 -3.36; Rh 0.00 2.45 -3.36; Rh 2.12 3.64 -1.60; Rh 4.21 0.01 -1.60; Rh -2.10 -1.21 4.05; Rh 2.10 -1.21 4.05; Rh 0.00 2.43 4.05; Rh -2.10 -3.65 2.31; Rh 4.21 0.01 2.30; Rh -4.21 -2.43 0.35; Al 0.00 0.00 4.91; Al 4.21 2.43 -0.90; Al 4.21 2.43 1.59; Al -4.21 -2.43 -2.43; Rh 0.00 -2.42 -5.01; Rh -2.10 1.22 -5.01; Rh 2.10 1.22 -5.01; Al -4.21 -2.43 3.10; Rh 4.21 2.43 -3.34; Al -2.10 -3.65 -4.15; Al 2.11 -3.65 -4.15; Al 4.21 0.01 -4.15; Rh 0.00 -2.43 5.74; Rh -2.11 1.22 5.74; Rh 2.11 1.22 5.74; Rh 4.21 2.44 4.05; Al -2.10 -1.21 -5.88; Al 2.11 -1.21 -5.88; Al 0.00 2.44 -5.88; Al -2.11 -3.64 4.85; Al -4.21 0.00 4.85; Rh 0.00 0.01 -6.72; Rh -4.21 -2.43 -5.07; Al -2.11 -1.21 6.59; Al 2.11 -1.21 6.59; Al 0.00 2.44 6.59; Rh 0.00 0.01 7.45; Rh 6.31 3.64 -1.60; Rh -4.21 -2.43 5.73; Al 4.21 2.44 -5.87; Rh 6.32 3.65 2.31; Rh -2.10 -3.65 -6.74; Rh 2.10 -3.65 -6.74; Rh 4.21 0.02 -6.74; Al 0.00 -2.42 -7.60; Al -2.10 1.22 -7.60; Al 2.11 1.22 -7.60; Al 4.21 2.44 6.59; Rh -2.10 -3.64 7.44; Rh 2.11 -3.64 7.44; Rh 4.21 0.01 7.44; Al 0.00 -2.43 8.32; Al -2.11 1.22 8.32; Al 2.11 1.22 8.32; Rh -2.10 -1.21 -8.41; Rh 2.11 -1.21 -8.41; Rh 0.00 2.44 -8.41; Al -6.31 -3.64 4.86; Al -4.21 -2.43 -7.61; Al 0.00 0.01 -9.36; Rh -2.11 -1.21 9.12; Rh 2.11 -1.21 9.12; Rh 0.00 2.44 9.12; Al -4.21 -2.43 8.32; Rh 4.21 2.44 -8.41; Al 0.00 0.01 10.09; Al -2.10 -3.64 -9.37; Al 2.11 -3.64 -9.37; Al 4.21 0.01 -9.37; Rh 4.21 2.44 9.12; Rh 0.00 -2.42 -10.14; Rh -2.10 1.22 -10.14; Rh 2.11 1.22 -10.14; Al -2.10 -3.64 10.09; Al 2.11 -3.64 10.09; Al 4.21 0.01 10.09; Al -2.10 -1.21 -10.85; Al 2.11 -1.21 -10.85; Al 0.00 2.44 -10.85; Rh 0.00 -2.42 10.86; Rh -2.10 1.22 10.86; Rh 2.11 1.22 10.86; Rh -4.21 -2.42 -10.14; Al -2.10 -1.21 11.57; Al 2.11 -1.21 11.57; Al 0.00 2.44 11.57; Al 4.21 2.44 -10.85; Rh -4.21 -2.42 10.86; Rh 0.00 0.01 -12.07; Al 4.21 2.44 11.57; Rh -2.10 -3.64 -12.07; Rh 2.11 -3.64 -12.07; Rh 4.21 0.01 -12.07"}, "run_times": ["relaxations with the learned potential PET-MAD, which propose the guest's sites, 3 runs (112 to 128 atoms): 70 to 77 s each on 16 vCPUs (AMD EPYC).", "r²SCAN relaxation, 12 runs (112 to 128 atoms): 97 to 483 s each on 8 vCPUs (AMD EPYC, Intel Xeon).", "r²SCAN single point, with a search for lower electronic states, in the DFT code, 3 runs (112 to 128 atoms): 32 to 46 s each on one H100.", "r²SCAN single point, with a search for lower electronic states, in the DFT code (128 atoms): 195 s on 16 vCPUs (AMD EPYC).", "PBEsol stresses of the perfect crystal, for its lattice, in the DFT code (2 atoms): 10 s on 16 vCPUs (AMD EPYC).", "PBEsol single point, with a search for lower electronic states, in the DFT code (128 atoms): 81 s on 16 vCPUs (AMD EPYC).", "PBEsol single point, with a search for lower electronic states, in the DFT code, 2 runs (112 to 128 atoms): 20 to 21 s each on one H100.", "RPBE stresses of the perfect crystal, for its lattice, in the DFT code (2 atoms): 8 s on 16 vCPUs (AMD EPYC).", "RPBE single point, with a search for lower electronic states, in the DFT code (128 atoms): 280 s on 16 vCPUs (Intel Xeon).", "RPBE single point, with a search for lower electronic states, in the DFT code (128 atoms): 17 s on one H200.", "r²SCAN single point, with a search for lower electronic states, in the DFT code, 3 runs (112 atoms): 452 to 775 s each on 8 vCPUs (AMD EPYC, Intel Xeon).", "PBEsol single point, with a search for lower electronic states, in the DFT code, 4 runs (112 atoms): 197 to 548 s each on 8 vCPUs (AMD EPYC, Intel Xeon).", "RPBE single point, with a search for lower electronic states, in the DFT code, 4 runs (112 atoms): 326 to 572 s each on 8 vCPUs (AMD EPYC, Intel Xeon).", "r²SCAN single point, with a search for lower electronic states, in the DFT code (112 atoms): 47 s on one H200.", "r²SCAN relaxation, 2 runs (112 atoms): 11 to 13 s each on one H100.", "RPBE single point, with a search for lower electronic states, in the DFT code (112 atoms): 21 s on one H100."]}